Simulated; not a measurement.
{"formula": "AgPS", "space_group": "Pnma", "property": "point defect", "of": {"defect": "P vacancy"}, "method": {"name": "HSE06 supercell at one k-point, with the atoms held where r²SCAN left them after a search in PBEsol, and corrected for its size", "program": "VASP 6.6.1, with our DFT code for the band gap and the permittivities, and pydefect 0.10.1 for the correction"}, "notes": ["Charges from +3 to −1 were calculated, in a supercell of 72 atoms whose images lie 11.8 Å apart. There, at one mean-value k-point, away from Γ, VASP relaxed 16 defect structures with PBEsol, and then, with r²SCAN, the best at each charge that the defect held. A relaxation stops, often at its first step in the second functional, once it is predicted to gain under 4 meV more in the first or 8 meV in the second, and that gain is counted. One that runs out of steps may have up to 50 meV left. The size correction (after Kumagai and Oba) uses a static permittivity of 9.6 to 10.6 by axis, from our DFT code's perturbation theory with r²SCAN. That functional gives this crystal a direct gap of only 0.49 eV, so the permittivity is a rough one, from a coarse k-mesh that avoids the points of high symmetry.", "The remaining notes are on the crystal's structure and ground state.", "r²SCAN puts Cu's and Ag's filled d levels too high, so such a compound's gap is typically 0.6 to 1.1 eV too narrow, and can close."], "caution": "Some of these results are doubtful; see the notes after them.", "values": {"host_band_gap_eV": 0.89, "stable_charges": [1, 0, -1], "transition_levels": [{"charges": "+1/0", "above_valence_band_eV": 0.5, "below_conduction_band_eV": 0.39}, {"charges": "0/-1", "above_valence_band_eV": 0.71, "below_conduction_band_eV": 0.18}]}, "structure": {"cell": {"a": 11.992, "b": 3.541, "c": 5.878}, "sites": [["Ag", "4c", 0.1468, 0.25, 0.0913], ["P", "4c", 0.0013, 0.25, 0.3739], ["S", "4c", 0.3428, 0.25, 0.2666]], "relaxed_in": "r²SCAN", "starting_structure": "a calculated one from the Alexandria database"}, "ground_state": {"method": "r²SCAN", "program": "our DFT code", "energy_above_hull_meV_per_atom": 35, "magnetic_order": "none"}, "notes_on_the_results": {"notes": ["VASP then ran HSE06 on three of the defect's structures and on the perfect cell, with the atoms held. Those are the states that were stable in r²SCAN or might become so, and the hybrid hasn't tested any other charge. The valence-band top is the perfect cell's highest level, moved by r²SCAN's step from its k-point to the true top, and the gap of 0.9 eV is HSE06's by our DFT code.", "As the Fermi level rises through the gap, the defect's charge goes from +1 to 0, then −1. (+1/0) lies 0.50 eV above the valence-band top and 0.39 eV below the conduction-band bottom. (0/−1) lies 0.71 eV above the valence-band top and 0.18 eV below the conduction-band bottom.", "Counting from the valence-band top, the study from r²SCAN's energies, in the same gap, has (+1/0) at 0.49 eV; (0/−1) at 0.72 eV.", "At a charge of +1, one S atom nearby moves 2.0 Å, into the empty site, and then has 2 P at 2.24 to 2.27 Å and 1 Ag at 2.49 Å. At a charge of 0, with one unpaired electron and 46% of the atoms' spin on one P, one S atom nearby moves 1.9 Å, into the empty site, and then has 1 P at 2.07 Å and 1 Ag at 2.45 Å. At a charge of −1, one S atom nearby moves 1.6 Å towards the site, and then has 1 P at 2.09 Å and 1 Ag at 2.51 Å.", "At a charge of +1 it has in effect become S on P's site beside a vacancy of S. No barrier to that change was calculated, so a plain vacancy may persist, with other levels. Only the nearest neighbours are listed, so longer bonds may be left out.", "The charge 0 is stable by only 0.10 eV, which is within this method's error, so it may not be stable at all."], "on_the_method": {"known_error": "This sort of defect wasn't checked systematically, but donors' levels deeper than 0.1 eV were 0.3 eV from measured ones on average, and anion vacancies' 0.5 eV."}}, "run_times": {"this_property": ["Our DFT code, r²SCAN single point (12 atoms, 48 k-points): 8 s on 4 vCPUs (AMD EPYC).", "Our DFT code, HSE06 single point with band energies (12 atoms, 64 k-points, bands at 1 k-point): 65 s on 16 vCPUs (AMD EPYC).", "Our DFT code, HSE06 single point (12 atoms, 64 k-points): 46 s on 16 vCPUs (AMD EPYC).", "Our DFT code, r²SCAN single point with band energies (12 atoms, 120 k-points, bands at 4 k-points): 10 s on 4 vCPUs (AMD EPYC).", "Our DFT code, r²SCAN DFPT permittivity and Born charges with their ground state (12 atoms, 30 k-points): 1.8 min on 16 vCPUs (AMD EPYC).", "Our DFT code, r²SCAN DFPT Γ-point phonons with their ground state (12 atoms, 30 k-points): 6.3 min on 16 vCPUs (AMD EPYC).", "pydefect, finite-size charge corrections, 17 runs: 2 to 4 s each on 4 vCPUs, summing to 38 s.", "Its runs, timed or not, include those on the perfect crystal, and the semilocal search for the defect's structures."]}}